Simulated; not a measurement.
{"formula": "BaSrMgSbP", "space_group": "Cmc2_1", "property": "effective masses", "method": {"name": "r²SCAN+rVV10 without spin–orbit coupling or phonons, as the bare bands' conductivity masses, averaged over each edge's carriers at 300 K", "program": "The DFT code and BoltzTraP2 26.3.1", "known_error": "In our tests against HSE06 with spin–orbit coupling, r²SCAN's mean masses were 8% off for the electrons of 12 semiconductors and 13% off for the holes of nine, which were mostly too light."}, "notes": ["A carrier's mass is the harmonic mean over directions.", "The distance to the next band is the least at one k-point, among the states within 0.1 eV of the edge.", "Spin–orbit coupling on its heavy atoms can change the masses markedly.", "Coordinates of k are in the reciprocal axes of the conventional cell.", "The remaining notes are on the crystal's structure and ground state.", "Without spin–orbit coupling, a narrow gap in r²SCAN+rVV10 of a compound of Sb, Te, Hg or Tl can be too wide as well as too narrow."], "values": {"electron_mass_mₑ": 0.39, "electron_masses_by_direction_mₑ": {"along a": 0.18, "along c": 0.82, "along b": 1.1}, "electron_density_of_states_mass_mₑ": 0.52, "effective_density_of_conduction_states_at_300_K_per_cm3": 9.3e+18, "conduction_bottom_at": "zone-boundary point k = (0, 1, 0)", "distance_to_the_next_conduction_band_eV": 0.76, "hole_mass_mₑ": 0.55, "hole_masses_by_direction_mₑ": {"along a": 0.24, "along b": 1.5, "along c": 1.8}, "hole_density_of_states_mass_mₑ": 0.78, "effective_density_of_valence_states_at_300_K_per_cm3": 1.7e+19, "valence_top_at": "Γ", "distance_to_the_next_valence_band_eV": 0.28}, "structure": {"cell": {"a": 4.579, "b": 17.342, "c": 8.055}, "sites": [["Ba", "4a", 0, 0.2185, 0], ["Sr", "4a", 0, 0.0365, 0.3668], ["Mg", "4a", 0, 0.4062, 0.2059], ["Sb", "4a", 0, 0.4329, 0.572], ["P", "4a", 0, 0.1592, 0.6277]], "relaxed_in": "r²SCAN+rVV10", "starting_structure": "a calculated one from the Open Quantum Materials Database"}, "ground_state": {"method": "r²SCAN+rVV10", "program": "dft", "energy_above_hull_meV_per_atom": 19, "magnetic_order": "none"}, "run_times": {"this_property": ["r²SCAN+rVV10 single point with band energies, 6 runs (10 atoms, 80 k-points): from 11 s (bands at 40 k-points) to 28 s (bands at 320 k-points) on 16 vCPUs (AMD EPYC), summing to 1.8 min.", "BoltzTraP2, band interpolation and Boltzmann transport (10 atoms, 5 bands, 562 irreducible k-points): 15 s on 4 vCPUs (Intel Xeon).", "Together these used 30 vCPU-minutes."]}}